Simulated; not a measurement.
{"formula": "Hf2Mo3Cr", "space_group": "R-3m", "property": "magnetic moments under pressure", "method": {"name": "r²SCAN, from cells of slightly less and more volume with the shape and atoms relaxed, at 0 K", "program": "dft", "known_error": "In our tests of r²SCAN on three strongly magnetic metals, the net moment's fall with pressure was within 12% of the measured one in two of them, but three times too small in YFe₂, and in 29 crystals whose d ln m/d ln V was 1 or more, another meta-GGA found no magnetic order in half, and typically differed by a factor of two in the rest."}, "notes": ["The values leave out spin–orbit coupling.", "The remaining notes are on the crystal's structure and ground state.", "r²SCAN puts the magnetic metals Cr, Fe and Co too low in energy beside many of their compounds, so one that has been made can seem unstable, most of all where that element is among its competing phases.", "r²SCAN can give a metal moments that are too large, or that the real one lacks, and can choose the wrong order."], "values": {"log_moment_slope_with_log_volume": 4.49, "hydrostatic_bulk_modulus_GPa": 178}, "structure": {"cell": {"a": 5.24, "c": 13.083}, "sites": [["Hf", "6c", 0, 0, 0.3749], ["Mo", "9d", 0.5, 0, 0.5], ["Cr", "3a", 0, 0, 0]], "relaxed_in": "r²SCAN", "starting_structure": "a calculated one from the Alexandria database"}, "ground_state": {"method": "r²SCAN", "program": "dft", "energy_above_hull_meV_per_atom": 31, "magnetic_order": "antiferromagnetic"}, "notes_on_the_results": {"notes": ["With 2% less and more volume (steps of 0.02 in ln V), and the shape and atoms relaxed, in the same magnetic order, the pressure changes by +3.70 and −3.42 GPa, which is a bulk modulus of 178 GPa. Each 1% of volume changes a by 0.22% and c by 0.56%.", "The integral of the spin density's size, which is 0.50 μB per atom, changes by −9.48% when squeezed and by +8.46% when stretched, so d ln m/d ln V is 4.49."]}, "run_times": {"this_property": ["r²SCAN relaxation in a fixed cell, 7 runs (12 atoms, 500 k-points, spin-polarised): from 21 s to 46 s (both of those: 2 steps) on 16 vCPUs, summing to 4.2 min."]}}